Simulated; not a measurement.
{"formula": "CsFe2F6", "space_group": "Pnma", "property": "a calculation that gave no result", "of": {"calculation": "magnetocrystalline anisotropy", "settings": {"functional": "r2SCAN", "self-consistent": false}}, "method": {"name": "magnetocrystalline anisotropy, for the crystal as relaxed in r²SCAN+U (U = 2.5 eV on Fe)", "program": "dft"}, "notes": ["The remaining notes are on the crystal's structure and ground state.", "In our tests on five chlorides and bromides, the gap in r²SCAN with a U was up to 1.5 eV too narrow. We have tested no fluoride, whose gap may be several eV too narrow.", "r²SCAN+U can choose the wrong magnetic order, or give one to a crystal that really has none."], "structure": {"cell": {"a": 7.196, "b": 7.512, "c": 10.401}, "sites": [["Cs", "4c", 0.0132, 0.25, 0.373], ["Fe", "4a", 0, 0, 0], ["Fe", "4c", 0.2161, 0.25, 0.7355], ["F", "4c", 0.0497, 0.25, 0.0438], ["F", "4c", 0.4538, 0.25, 0.8303], ["F", "8d", 0.142, 0.0213, 0.8442], ["F", "8d", 0.2244, 0.5611, 0.0911]], "relaxed_in": "r²SCAN+U (U = 2.5 eV on Fe)", "starting_structure": "a measured one from the Crystallography Open Database"}, "ground_state": {"method": "r²SCAN+U", "program": "dft", "energy_above_hull_meV_per_atom": 0, "magnetic_order": "antiferromagnetic"}, "notes_on_the_results": {"notes": ["The anisotropy is not settled, since the spins' response to spin–orbit coupling comes out unstable. An unstable response may be the method's fault, or the calculated collinear order may be no minimum."]}, "run_times": {"this_calculation": ["r²SCAN single point with force-theorem magnetic anisotropy, stopped by an error, 3 runs (36 atoms, 36 k-points, spin-polarised): 7.4 to 12 min each on 16 vCPUs (AMD EPYC), summing to 30 min."]}}